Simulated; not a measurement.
{"formula": "Y3AgGa", "space_group": "Cmcm", "property": "magnetic ground state among collinear orders", "method": {"name": "r²SCAN", "program": "dft", "known_error": "On metals with no moment on V to Ni or in an f shell in our tests, it told rightly whether a magnet has a net moment or is an antiferromagnet in 4 of 7, gave moments to 7 of 18 that have no magnetic order, and made weak magnets' moments several times too large. Its competing phases and elements may have used any of our builds. Put on one zero, their energies agreed within 0.13 meV per atom in nine of ten, but about one magnetic run in fifty ended in another state."}, "notes": ["The moments are spins alone, and a site's is that within a sphere whose radius is about 0.4 of its atom's shortest bond.", "A label such as Y3 counts that element's sites, in the structure's order.", "r²SCAN can give a metal moments that are too large, or that the real one lacks, and can choose the wrong order."], "caution": "Some of these results are doubtful; see the notes after them.", "values": {"magnetic_order": "antiferromagnetic", "kind_of_order_is_decided_in_this_method": true, "net_moment_μB_per_formula_unit": 0.0, "site_moments_μB": {"Y3": [0.27, -0.27]}, "list_of_orders": [{"order": "the ground state's order (spins opposed in half of the Y3–Y3 pairs at 5.15 Å)", "energy_meV_per_magnetic_atom": -5.3}, {"order": "parallel spins (0.3 μB on Y)", "energy_meV_per_magnetic_atom": 0}, {"order": "spins opposed in half of the Y1–Y1 pairs at 3.57 Å, all at 5.15 Å, all of the Y3–Y3 pairs at 5.15 Å and all of the Y1–Y3 pairs at 7.13 Å", "energy_meV_per_magnetic_atom": 7.3}]}, "structure": {"cell": {"a": 5.107, "b": 19.468, "c": 5.146}, "sites": [["Y", "4c", 0, 0.066, 0.25], ["Y", "4c", 0, 0.2496, 0.25], ["Y", "4c", 0, 0.4332, 0.25], ["Ag", "4c", 0, 0.6563, 0.25], ["Ga", "4c", 0, 0.8424, 0.25]], "relaxed_in": "r²SCAN", "starting_structure": "a calculated one from the Alexandria database"}, "ground_state": {"method": "r²SCAN", "program": "dft", "energy_above_hull_meV_per_atom": 56}, "notes_on_the_results": {"notes": ["By their coarse meshes of k-points, the list's energies can be several meV off.", "Spins are parallel out to 3.66 Å, and opposed in all of the Y3–Y3 pairs at 5.11 Å and in none at 5.15 Å.", "This is the lowest state found from 22 collinear starts. The list's distances and energies, per magnetic atom, are from rougher runs with fewer k-points, on the structure relaxed from parallel spins. With the two compared states relaxed and with the full k-points, this state lies 8.9 meV per magnetic atom below parallel spins. The list leaves out further states, from +7.4 up. The atoms that count as magnetic here are 1/3 of the Y."]}}